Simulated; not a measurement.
{"material": "amorphous Si₀.₆Nb₀.₄O₁.₆N₀.₄ on GaN", "family": "amorphous insulators on GaN and silicon carbide", "design": {"channel": "GaN", "host": "Si", "guest": "Nb", "share": 0.4, "nitrogen": 0.2}, "what": "one periodic stack of amorphous Si₀.₆Nb₀.₄O₁.₆N₀.₄ and GaN(0001), with two interfaces", "formula": "Ga120Nb16H18N138O70Si24", "method": "Quenched from the melt with the learned potential PET-MAD, and partly relaxed in r²SCAN with the channel's inner planes held. The barriers use this stack's line-up, HSE06 edges for the channel, and dielectric-dependent PBE0 edges for the vibrating glass. The channel is two mirrored halves, whose backs are capped with hydrogen and face each other across a gap.", "check_against_measurements": {"summary": "Barriers for holes were compared with 18 photoemission values from three groups, mostly of simple oxides on GaN. A change of insulator within one group's values was 0.63 eV off, against 1.03 eV for predicting no change, but among the metal oxides alone it was hardly better than predicting no change. Barriers for electrons failed the same check (1.6 eV off, no better than no change), and oxynitrides, the interface's own dipole and the other properties are unchecked.", "properties": {"barrier for holes": {"bar": "missed, with an error in a change of 0.63 eV, where 0.5 was allowed and predicting no change gives 1.03", "least_change_taken_as_resolved": "0.65 eV"}}, "failed": {"barrier for electrons": "an error in a change of 1.63 eV, against a bar of 0.50 and 1.60 for predicting no change"}}, "known_limit": "Against 12 measured cases on GaN and SiC, ten of this method's conduction edges were within about 0.8 eV, as often high as low. MgO's was about 3 eV too low, and that of an oxide of Al and Ti 1.5 eV too high. So a change in the barrier for electrons between insulators was no better than predicting none.", "caveats": ["By our own rule, a cell is partly crystallised if its cations' strongest Bragg peak is over half a perfect crystal's. Glassy ones have 0.15 to 0.4 of it, and some lie between.", "The hybrid's gaps of these glasses can miss those of real films by about 2 eV either way. Silica's is 9.9 eV against a measured 8.9 (Afanas'ev and Stesmans, 2000), and MgO's barriers on GaN are 2.3 eV for holes and 0.1 for electrons, against a measured 1.2 and 2.8 (Supardan and colleagues, 2019)."], "against_photoemission": "This very pair wasn't compared. In the check's SiO₂ on GaN, the barrier for holes is within 0.1 eV of the median of 2 series of measurements (whose values span 1.2 eV). Nitrogen moves the valence edge, and this design may miss by another amount.", "quench_ps": 13.8, "partly_crystallised": false, "strongest_bragg_peak_of_the_cations": 0.294, "barriers_ev": {"electrons": 1.197, "holes": 0.844}, "r2scan_gap_at_one_k_point_ev": 1.088, "largest_force_left_ev_angstrom": 0.64, "structure_from_learned_potential": {"lattice_angstrom": [[9.567, 5.524, 0.0], [-9.567, 5.524, 0.0], [0.0, 0.0, 47.919]], "sites_fractional": [["Ga", 0.9904, 0.4986, 0.5863], ["Ga", 0.1655, 0.8282, 0.5841], ["Ga", 0.9994, 0.0059, 0.587], ["Ga", 0.16, 0.336, 0.5872], ["Ga", 0.3302, 0.6668, 0.5789], ["Ga", 0.3326, 0.1686, 0.5837], ["Ga", 0.4996, 0.497, 0.5842], ["Ga", 0.6573, 0.8295, 0.5832], ["Ga", 0.5005, 0.0049, 0.5856], ["Ga", 0.6641, 0.3325, 0.5862], ["Ga", 0.8278, 0.6647, 0.5938], ["Ga", 0.8307, 0.1677, 0.584], ["N", 0.1597, 0.6599, 0.571], ["N", 0.3301, 0.9998, 0.5719], ["N", 0.1667, 0.1721, 0.5725], ["N", 0.3329, 0.5001, 0.5721], ["N", 0.4942, 0.8378, 0.5707], ["N", 0.4995, 0.3317, 0.571], ["N", 0.668, 0.667, 0.5728], ["N", 0.8277, 0.9976, 0.5729], ["N", 0.6635, 0.168, 0.5716], ["N", 0.8236, 0.5021, 0.5731], ["N", 0.9956, 0.8314, 0.5763], ["N", 0.9948, 0.3351, 0.5718], ["Ga", 0.1641, 0.6651, 0.5302], ["Ga", 0.3335, 0.0003, 0.5311], ["Ga", 0.1668, 0.1678, 0.5315], ["Ga", 0.3332, 0.4982, 0.5308], ["Ga", 0.5004, 0.8353, 0.53], ["Ga", 0.5008, 0.333, 0.5308], ["Ga", 0.6683, 0.666, 0.5319], ["Ga", 0.8331, 0.0001, 0.5314], ["Ga", 0.6662, 0.1676, 0.5311], ["Ga", 0.8311, 0.5008, 0.5323], ["Ga", 0.9974, 0.8319, 0.5329], ["Ga", 0.9997, 0.3344, 0.5314], ["N", 0.0, 0.5, 0.518], ["N", 0.1667, 0.8333, 0.518], ["N", 0.0, 0.0, 0.518], ["N", 0.1667, 0.3333, 0.518], ["N", 0.3333, 0.6667, 0.518], ["N", 0.3333, 0.1667, 0.518], ["N", 0.5, 0.5, 0.518], ["N", 0.6667, 0.8333, 0.518], ["N", 0.5, 0.0, 0.518], ["N", 0.6667, 0.3333, 0.518], ["N", 0.8333, 0.6667, 0.518], ["N", 0.8333, 0.1667, 0.518], ["Ga", 0.0, 0.5, 0.4771], ["Ga", 0.1667, 0.8333, 0.4771], ["Ga", 0.0, 0.0, 0.4771], ["Ga", 0.1667, 0.3333, 0.4771], ["Ga", 0.3333, 0.6667, 0.4771], ["Ga", 0.3333, 0.1667, 0.4771], ["Ga", 0.5, 0.5, 0.4771], ["Ga", 0.6667, 0.8333, 0.4771], ["Ga", 0.5, 0.0, 0.4771], ["Ga", 0.6667, 0.3333, 0.4771], ["Ga", 0.8333, 0.6667, 0.4771], ["Ga", 0.8333, 0.1667, 0.4771], ["N", 0.1667, 0.6667, 0.4638], ["N", 0.3333, 1.0, 0.4638], ["N", 0.1667, 0.1667, 0.4638], ["N", 0.3333, 0.5, 0.4638], ["N", 0.5, 0.8333, 0.4638], ["N", 0.5, 0.3333, 0.4638], ["N", 0.6667, 0.6667, 0.4638], ["N", 0.8333, 1.0, 0.4638], ["N", 0.6667, 0.1667, 0.4638], ["N", 0.8333, 0.5, 0.4638], ["N", 0.0, 0.8333, 0.4638], ["N", 1.0, 0.3333, 0.4638], ["Ga", 0.1667, 0.6667, 0.4229], ["Ga", 0.3333, 1.0, 0.4229], ["Ga", 0.1667, 0.1667, 0.4229], ["Ga", 0.3333, 0.5, 0.4229], ["Ga", 0.5, 0.8333, 0.4229], ["Ga", 0.5, 0.3333, 0.4229], ["Ga", 0.6667, 0.6667, 0.4229], ["Ga", 0.8333, 1.0, 0.4229], ["Ga", 0.6667, 0.1667, 0.4229], ["Ga", 0.8333, 0.5, 0.4229], ["Ga", 0.0, 0.8333, 0.4229], ["Ga", 1.0, 0.3333, 0.4229], ["N", 0.0, 0.5, 0.4096], ["N", 0.1667, 0.8333, 0.4096], ["N", 0.0, 0.0, 0.4096], ["N", 0.1667, 0.3333, 0.4096], ["N", 0.3333, 0.6667, 0.4096], ["N", 0.3333, 0.1667, 0.4096], ["N", 0.5, 0.5, 0.4096], ["N", 0.6667, 0.8333, 0.4096], ["N", 0.5, 0.0, 0.4096], ["N", 0.6667, 0.3333, 0.4096], ["N", 0.8333, 0.6667, 0.4096], ["N", 0.8333, 0.1667, 0.4096], ["Ga", 0.0, 0.5, 0.3687], ["Ga", 0.1667, 0.8333, 0.3687], ["Ga", 0.0, 0.0, 0.3687], ["Ga", 0.1667, 0.3333, 0.3687], ["Ga", 0.3333, 0.6667, 0.3687], ["Ga", 0.3333, 0.1667, 0.3687], ["Ga", 0.5, 0.5, 0.3687], ["Ga", 0.6667, 0.8333, 0.3687], ["Ga", 0.5, 0.0, 0.3687], ["Ga", 0.6667, 0.3333, 0.3687], ["Ga", 0.8333, 0.6667, 0.3687], ["Ga", 0.8333, 0.1667, 0.3687], ["N", 0.1667, 0.6667, 0.3554], ["N", 0.3333, 1.0, 0.3554], ["N", 0.1667, 0.1667, 0.3554], ["N", 0.3333, 0.5, 0.3554], ["N", 0.5, 0.8333, 0.3554], ["N", 0.5, 0.3333, 0.3554], ["N", 0.6667, 0.6667, 0.3554], ["N", 0.8333, 1.0, 0.3554], ["N", 0.6667, 0.1667, 0.3554], ["N", 0.8333, 0.5, 0.3554], ["N", 0.0, 0.8333, 0.3554], ["N", 1.0, 0.3333, 0.3554], ["H", 0.3333, 1.0, 0.3341], ["H", 0.1667, 0.1667, 0.3341], ["H", 0.3333, 0.5, 0.3341], ["H", 0.5, 0.8333, 0.3341], ["H", 0.6667, 0.6667, 0.3341], ["H", 0.6667, 0.1667, 0.3341], ["H", 0.8333, 0.5, 0.3341], ["H", 0.0, 0.8333, 0.3341], ["H", 1.0, 0.3333, 0.3341], ["Ga", 0.0021, 0.5065, 0.0018], ["Ga", 0.1644, 0.8285, 0.9983], ["Ga", 0.9942, 0.9931, 0.9963], ["Ga", 0.1593, 0.3323, 0.0044], ["Ga", 0.33, 0.6668, 0.9995], ["Ga", 0.3318, 0.1678, 0.0035], ["Ga", 0.5014, 0.505, 0.9975], ["Ga", 0.6727, 0.8345, 0.001], ["Ga", 0.5084, 0.0083, 0.0007], ["Ga", 0.6753, 0.3448, 0.9989], ["Ga", 0.8261, 0.6781, 0.0022], ["Ga", 0.8421, 0.1728, 0.0013], ["N", 0.1689, 0.67, 0.0147], ["N", 0.3331, 0.0008, 0.0119], ["N", 0.1626, 0.1648, 0.0118], ["N", 0.3322, 0.498, 0.0117], ["N", 0.5019, 0.8349, 0.0124], ["N", 0.4996, 0.3359, 0.0111], ["N", 0.6547, 0.66, 0.0163], ["N", 0.837, 0.0033, 0.0133], ["N", 0.6758, 0.1781, 0.0133], ["N", 0.8363, 0.5122, 0.0138], ["N", 0.0031, 0.8359, 0.0129], ["N", 0.002, 0.3406, 0.0165], ["Ga", 0.1669, 0.6671, 0.0546], ["Ga", 0.3327, 0.9983, 0.054], ["Ga", 0.1647, 0.165, 0.0544], ["Ga", 0.3348, 0.5012, 0.0539], ["Ga", 0.5004, 0.8331, 0.0537], ["Ga", 0.5015, 0.3354, 0.0538], ["Ga", 0.6653, 0.6656, 0.0556], ["Ga", 0.8343, 0.0002, 0.054], ["Ga", 0.6686, 0.1689, 0.0541], ["Ga", 0.8341, 0.5019, 0.0543], ["Ga", 0.001, 0.8338, 0.0537], ["Ga", 0.9996, 0.3344, 0.056], ["N", 0.0, 0.5, 0.0676], ["N", 0.1667, 0.8333, 0.0676], ["N", 0.0, 0.0, 0.0676], ["N", 0.1667, 0.3333, 0.0676], ["N", 0.3333, 0.6667, 0.0676], ["N", 0.3333, 0.1667, 0.0676], ["N", 0.5, 0.5, 0.0676], ["N", 0.6667, 0.8333, 0.0676], ["N", 0.5, 0.0, 0.0676], ["N", 0.6667, 0.3333, 0.0676], ["N", 0.8333, 0.6667, 0.0676], ["N", 0.8333, 0.1667, 0.0676], ["Ga", 0.0, 0.5, 0.1084], ["Ga", 0.1667, 0.8333, 0.1084], ["Ga", 0.0, 0.0, 0.1084], ["Ga", 0.1667, 0.3333, 0.1084], ["Ga", 0.3333, 0.6667, 0.1084], ["Ga", 0.3333, 0.1667, 0.1084], ["Ga", 0.5, 0.5, 0.1084], ["Ga", 0.6667, 0.8333, 0.1084], ["Ga", 0.5, 0.0, 0.1084], ["Ga", 0.6667, 0.3333, 0.1084], ["Ga", 0.8333, 0.6667, 0.1084], ["Ga", 0.8333, 0.1667, 0.1084], ["N", 0.1667, 0.6667, 0.1218], ["N", 0.3333, 1.0, 0.1218], ["N", 0.1667, 0.1667, 0.1218], ["N", 0.3333, 0.5, 0.1218], ["N", 0.5, 0.8333, 0.1218], ["N", 0.5, 0.3333, 0.1218], ["N", 0.6667, 0.6667, 0.1218], ["N", 0.8333, 1.0, 0.1218], ["N", 0.6667, 0.1667, 0.1218], ["N", 0.8333, 0.5, 0.1218], ["N", 0.0, 0.8333, 0.1218], ["N", 1.0, 0.3333, 0.1218], ["Ga", 0.1667, 0.6667, 0.1626], ["Ga", 0.3333, 1.0, 0.1626], ["Ga", 0.1667, 0.1667, 0.1626], ["Ga", 0.3333, 0.5, 0.1626], ["Ga", 0.5, 0.8333, 0.1626], ["Ga", 0.5, 0.3333, 0.1626], ["Ga", 0.6667, 0.6667, 0.1626], ["Ga", 0.8333, 1.0, 0.1626], ["Ga", 0.6667, 0.1667, 0.1626], ["Ga", 0.8333, 0.5, 0.1626], ["Ga", 0.0, 0.8333, 0.1626], ["Ga", 1.0, 0.3333, 0.1626], ["N", 0.0, 0.5, 0.176], ["N", 0.1667, 0.8333, 0.176], ["N", 0.0, 0.0, 0.176], ["N", 0.1667, 0.3333, 0.176], ["N", 0.3333, 0.6667, 0.176], ["N", 0.3333, 0.1667, 0.176], ["N", 0.5, 0.5, 0.176], ["N", 0.6667, 0.8333, 0.176], ["N", 0.5, 0.0, 0.176], ["N", 0.6667, 0.3333, 0.176], ["N", 0.8333, 0.6667, 0.176], ["N", 0.8333, 0.1667, 0.176], ["Ga", 0.0, 0.5, 0.2168], ["Ga", 0.1667, 0.8333, 0.2168], ["Ga", 0.0, 0.0, 0.2168], ["Ga", 0.1667, 0.3333, 0.2168], ["Ga", 0.3333, 0.6667, 0.2168], ["Ga", 0.3333, 0.1667, 0.2168], ["Ga", 0.5, 0.5, 0.2168], ["Ga", 0.6667, 0.8333, 0.2168], ["Ga", 0.5, 0.0, 0.2168], ["Ga", 0.6667, 0.3333, 0.2168], ["Ga", 0.8333, 0.6667, 0.2168], ["Ga", 0.8333, 0.1667, 0.2168], ["N", 0.1667, 0.6667, 0.2302], ["N", 0.3333, 1.0, 0.2302], ["N", 0.1667, 0.1667, 0.2302], ["N", 0.3333, 0.5, 0.2302], ["N", 0.5, 0.8333, 0.2302], ["N", 0.5, 0.3333, 0.2302], ["N", 0.6667, 0.6667, 0.2302], ["N", 0.8333, 1.0, 0.2302], ["N", 0.6667, 0.1667, 0.2302], ["N", 0.8333, 0.5, 0.2302], ["N", 0.0, 0.8333, 0.2302], ["N", 1.0, 0.3333, 0.2302], ["H", 0.3333, 1.0, 0.2514], ["H", 0.1667, 0.1667, 0.2514], ["H", 0.3333, 0.5, 0.2514], ["H", 0.5, 0.8333, 0.2514], ["H", 0.6667, 0.6667, 0.2514], ["H", 0.6667, 0.1667, 0.2514], ["H", 0.8333, 0.5, 0.2514], ["H", 0.0, 0.8333, 0.2514], ["H", 1.0, 0.3333, 0.2514], ["Si", 0.3875, 0.5191, 0.8067], ["O", 0.695, 0.7963, 0.6734], ["Si", 0.5991, 0.8096, 0.8744], ["N", 0.417, 0.4624, 0.8388], ["O", 0.9777, 0.9666, 0.6718], ["N", 0.553, 0.8837, 0.7051], ["Si", 0.4749, 0.9769, 0.6964], ["Si", 0.9577, 0.3335, 0.9478], ["O", 0.4724, 0.3179, 0.6703], ["O", 0.7036, 0.4188, 0.9638], ["O", 0.7915, 0.4918, 0.9097], ["N", 0.1338, 0.4053, 0.6949], ["O", 0.1822, 0.96, 0.7617], ["O", 0.5941, 0.7577, 0.9065], ["O", 0.5171, 0.0436, 0.8512], ["Nb", 0.2416, 0.6839, 0.8764], ["N", 0.7293, 0.5319, 0.8482], ["O", 0.8936, 0.4269, 0.8287], ["Si", 0.9859, 0.5471, 0.6524], ["O", 0.2322, 0.7513, 0.7999], ["O", 0.426, 0.6813, 0.8061], ["Si", 0.7143, 0.9367, 0.6905], ["N", 0.0997, 0.1538, 0.7786], ["O", 0.971, 0.6786, 0.8142], ["O", 0.5419, 0.0546, 0.9641], ["N", 0.5574, 0.4647, 0.8875], ["N", 0.2041, 0.2451, 0.6624], ["Nb", 0.5809, 0.6533, 0.6423], ["Si", 0.4931, 0.7569, 0.7316], ["Si", 0.7168, 0.3653, 0.9333], ["O", 0.8387, 0.7797, 0.9229], ["Nb", 0.4069, 0.2889, 0.9072], ["O", 0.4309, 0.7985, 0.7585], ["N", 0.5069, 0.4717, 0.6234], ["Si", 0.2403, 0.7266, 0.9431], ["Si", 0.7932, 0.8204, 0.7327], ["O", 0.5146, 0.0296, 0.625], ["N", 0.269, 0.1124, 0.7055], ["Si", 0.5752, 0.5426, 0.8557], ["O", 0.2534, 0.3518, 0.8891], ["O", 0.3465, 0.374, 0.7127], ["O", 0.1728, 0.9888, 0.6456], ["O", 0.4254, 0.9976, 0.727], ["Nb", 0.0456, 0.9755, 0.7844], ["Si", 0.2505, 0.4458, 0.7202], ["O", 0.5663, 0.772, 0.6184], ["N", 0.2122, 0.4043, 0.8072], ["O", 0.7353, 0.9622, 0.8677], ["O", 0.6069, 0.035, 0.9103], ["O", 0.1422, 0.578, 0.6552], ["O", 0.3831, 0.8545, 0.9294], ["O", 0.8866, 0.8586, 0.7607], ["O", 0.01, 0.0739, 0.6221], ["O", 0.4116, 0.5762, 0.6644], ["Nb", 0.331, 0.968, 0.6413], ["O", 0.7264, 0.1625, 0.8162], ["O", 0.4865, 0.2608, 0.7522], ["O", 0.1663, 0.6494, 0.9134], ["O", 0.1447, 0.3873, 0.6221], ["Si", 0.0961, 0.084, 0.6498], ["N", 0.2796, 0.2635, 0.9367], ["O", 0.8089, 0.2879, 0.9334], ["Nb", 0.8799, 0.7726, 0.6704], ["O", 0.1486, 0.9253, 0.9049], ["Si", 0.3916, 0.7932, 0.7908], ["Si", 0.136, 0.7841, 0.8211], ["O", 0.2391, 0.8173, 0.619], ["O", 0.8304, 0.7328, 0.7099], ["O", 0.9708, 0.9162, 0.8708], ["Si", 0.5414, 0.9551, 0.9398], ["O", 0.5042, 0.1989, 0.8105], ["O", 0.8115, 0.1967, 0.6212], ["O", 0.9733, 0.6686, 0.6697], ["O", 0.9353, 0.2031, 0.9677], ["N", 0.1522, 0.9479, 0.8205], ["N", 0.14, 0.1526, 0.8505], ["O", 0.0515, 0.9877, 0.9601], ["N", 0.7853, 0.6978, 0.6344], ["N", 0.7291, 0.4678, 0.7914], ["O", 0.6262, 0.7391, 0.7405], ["O", 0.5658, 0.1231, 0.6792], ["O", 0.543, 0.5694, 0.9599], ["Nb", 0.2064, 0.3508, 0.8474], ["O", 0.0026, 0.4752, 0.9649], ["Nb", 0.171, 0.9941, 0.8608], ["O", 0.1776, 0.3982, 0.7511], ["O", 0.6257, 0.7075, 0.8547], ["Nb", 0.0164, 0.9467, 0.9224], ["Nb", 0.6643, 0.7315, 0.9407], ["O", 0.6221, 0.8759, 0.9546], ["Si", 0.8308, 0.529, 0.8203], ["N", 0.5503, 0.2544, 0.9212], ["Nb", 0.5452, 0.3553, 0.7863], ["Si", 0.1099, 0.3131, 0.7793], ["Si", 0.7041, 0.4499, 0.8803], ["Nb", 0.5377, 0.1274, 0.8867], ["O", 0.8648, 0.3878, 0.6644], ["O", 0.0829, 0.3621, 0.9265], ["O", 0.9579, 0.296, 0.7877], ["O", 0.4713, 0.4805, 0.7842], ["Si", 0.1574, 0.2755, 0.917], ["O", 0.8191, 0.9619, 0.7165], ["O", 0.1769, 0.511, 0.8609], ["O", 0.3623, 0.6115, 0.7226], ["N", 0.1759, 0.7854, 0.8563], ["O", 0.2991, 0.6465, 0.9623], ["O", 0.9537, 0.5565, 0.6199], ["Si", 0.3212, 0.2631, 0.6875], ["Nb", 0.3299, 0.0881, 0.7381], ["Si", 0.5594, 0.0917, 0.8191], ["O", 0.0262, 0.1165, 0.9093], ["O", 0.4901, 0.9512, 0.8013], ["Si", 0.4983, 0.325, 0.6367], ["O", 0.4398, 0.7808, 0.8708], ["N", 0.359, 0.1311, 0.8808], ["Si", 0.887, 0.2854, 0.8178], ["O", 0.7673, 0.0746, 0.6713], ["O", 0.8978, 0.9606, 0.8165], ["O", 0.159, 0.7884, 0.9611], ["O", 0.6867, 0.2953, 0.8729], ["O", 0.3791, 0.1768, 0.6223], ["Nb", 0.7279, 0.2079, 0.6525], ["O", 0.6429, 0.3211, 0.6282], ["Nb", 0.213, 0.4485, 0.6598], ["O", 0.3383, 0.8918, 0.6759], ["O", 0.9669, 0.239, 0.8416], ["O", 0.7867, 0.7961, 0.9744], ["Nb", 0.9187, 0.0343, 0.8501]]}, "structure_after_r2scan": {"lattice_angstrom": [[9.567, 5.524, 0.0], [-9.567, 5.524, 0.0], [0.0, 0.0, 47.919]], "sites_fractional": [["Ga", 0.9939, 0.4964, 0.586], ["Ga", 0.175, 0.8302, 0.5871], ["Ga", 0.0027, 0.0025, 0.5872], ["Ga", 0.167, 0.3356, 0.5873], ["Ga", 0.333, 0.6679, 0.5813], ["Ga", 0.3362, 0.1665, 0.5847], ["Ga", 0.5023, 0.4954, 0.5838], ["Ga", 0.6607, 0.8285, 0.5835], ["Ga", 0.5024, 0.004, 0.5867], ["Ga", 0.6686, 0.3324, 0.5863], ["Ga", 0.8291, 0.6648, 0.5934], ["Ga", 0.8342, 0.1646, 0.5835], ["N", 0.1628, 0.6607, 0.5719], ["N", 0.3345, 0.9994, 0.5722], ["N", 0.1696, 0.1696, 0.5728], ["N", 0.3369, 0.5023, 0.5719], ["N", 0.4977, 0.8376, 0.5713], ["N", 0.5023, 0.3296, 0.5708], ["N", 0.6704, 0.6666, 0.5724], ["N", 0.8319, 0.9952, 0.5726], ["N", 0.6671, 0.167, 0.5718], ["N", 0.8286, 0.503, 0.5732], ["N", 0.0023, 0.8302, 0.5767], ["N", 0.9994, 0.3331, 0.5721], ["Ga", 0.1649, 0.6658, 0.531], ["Ga", 0.3336, 1.0, 0.5316], ["Ga", 0.1673, 0.1675, 0.532], ["Ga", 0.3336, 0.4993, 0.5311], ["Ga", 0.5002, 0.8352, 0.5306], ["Ga", 0.5007, 0.3324, 0.5309], ["Ga", 0.6687, 0.6663, 0.5319], ["Ga", 0.8336, 0.9994, 0.5315], ["Ga", 0.6661, 0.1673, 0.5314], ["Ga", 0.8316, 0.5012, 0.5325], ["Ga", 0.9991, 0.8315, 0.5335], ["Ga", 0.0003, 0.3342, 0.5316], ["N", 0.0, 0.5, 0.518], ["N", 0.1667, 0.8333, 0.518], ["N", 0.0, 0.0, 0.518], ["N", 0.1667, 0.3333, 0.518], ["N", 0.3333, 0.6667, 0.518], ["N", 0.3333, 0.1667, 0.518], ["N", 0.5, 0.5, 0.518], ["N", 0.6667, 0.8333, 0.518], ["N", 0.5, 0.0, 0.518], ["N", 0.6667, 0.3333, 0.518], ["N", 0.8333, 0.6667, 0.518], ["N", 0.8333, 0.1667, 0.518], ["Ga", 0.0, 0.5, 0.4771], ["Ga", 0.1667, 0.8333, 0.4771], ["Ga", 0.0, 0.0, 0.4771], ["Ga", 0.1667, 0.3333, 0.4771], ["Ga", 0.3333, 0.6667, 0.4771], ["Ga", 0.3333, 0.1667, 0.4771], ["Ga", 0.5, 0.5, 0.4771], ["Ga", 0.6667, 0.8333, 0.4771], ["Ga", 0.5, 0.0, 0.4771], ["Ga", 0.6667, 0.3333, 0.4771], ["Ga", 0.8333, 0.6667, 0.4771], ["Ga", 0.8333, 0.1667, 0.4771], ["N", 0.1667, 0.6667, 0.4638], ["N", 0.3333, 1.0, 0.4638], ["N", 0.1667, 0.1667, 0.4638], ["N", 0.3333, 0.5, 0.4638], ["N", 0.5, 0.8333, 0.4638], ["N", 0.5, 0.3333, 0.4638], ["N", 0.6667, 0.6667, 0.4638], ["N", 0.8333, 1.0, 0.4638], ["N", 0.6667, 0.1667, 0.4638], ["N", 0.8333, 0.5, 0.4638], ["N", 0.0, 0.8333, 0.4638], ["N", 1.0, 0.3333, 0.4638], ["Ga", 0.1667, 0.6667, 0.4229], ["Ga", 0.3333, 1.0, 0.4229], ["Ga", 0.1667, 0.1667, 0.4229], ["Ga", 0.3333, 0.5, 0.4229], ["Ga", 0.5, 0.8333, 0.4229], ["Ga", 0.5, 0.3333, 0.4229], ["Ga", 0.6667, 0.6667, 0.4229], ["Ga", 0.8333, 1.0, 0.4229], ["Ga", 0.6667, 0.1667, 0.4229], ["Ga", 0.8333, 0.5, 0.4229], ["Ga", 0.0, 0.8333, 0.4229], ["Ga", 1.0, 0.3333, 0.4229], ["N", 0.0, 0.5, 0.4096], ["N", 0.1667, 0.8333, 0.4096], ["N", 0.0, 0.0, 0.4096], ["N", 0.1667, 0.3333, 0.4096], ["N", 0.3333, 0.6667, 0.4096], ["N", 0.3333, 0.1667, 0.4096], ["N", 0.5, 0.5, 0.4096], ["N", 0.6667, 0.8333, 0.4096], ["N", 0.5, 0.0, 0.4096], ["N", 0.6667, 0.3333, 0.4096], ["N", 0.8333, 0.6667, 0.4096], ["N", 0.8333, 0.1667, 0.4096], ["Ga", 0.0, 0.5, 0.3687], ["Ga", 0.1667, 0.8333, 0.3687], ["Ga", 0.0, 0.0, 0.3687], ["Ga", 0.1667, 0.3333, 0.3687], ["Ga", 0.3333, 0.6667, 0.3687], ["Ga", 0.3333, 0.1667, 0.3687], ["Ga", 0.5, 0.5, 0.3687], ["Ga", 0.6667, 0.8333, 0.3687], ["Ga", 0.5, 0.0, 0.3687], ["Ga", 0.6667, 0.3333, 0.3687], ["Ga", 0.8333, 0.6667, 0.3687], ["Ga", 0.8333, 0.1667, 0.3687], ["N", 0.1667, 0.6667, 0.3554], ["N", 0.3333, 1.0, 0.3554], ["N", 0.1667, 0.1667, 0.3554], ["N", 0.3333, 0.5, 0.3554], ["N", 0.5, 0.8333, 0.3554], ["N", 0.5, 0.3333, 0.3554], ["N", 0.6667, 0.6667, 0.3554], ["N", 0.8333, 1.0, 0.3554], ["N", 0.6667, 0.1667, 0.3554], ["N", 0.8333, 0.5, 0.3554], ["N", 0.0, 0.8333, 0.3554], ["N", 1.0, 0.3333, 0.3554], ["H", 0.3333, 1.0, 0.3341], ["H", 0.1667, 0.1667, 0.3341], ["H", 0.3333, 0.5, 0.3341], ["H", 0.5, 0.8333, 0.3341], ["H", 0.6667, 0.6667, 0.3341], ["H", 0.6667, 0.1667, 0.3341], ["H", 0.8333, 0.5, 0.3341], ["H", 0.0, 0.8333, 0.3341], ["H", 1.0, 0.3333, 0.3341], ["Ga", 0.0016, 0.5043, 0.001], ["Ga", 0.1644, 0.8351, 0.9967], ["Ga", 0.0002, 0.9931, 0.9991], ["Ga", 0.1496, 0.3253, 0.0033], ["Ga", 0.3295, 0.666, 0.0008], ["Ga", 0.3258, 0.1725, 0.9908], ["Ga", 0.5011, 0.5008, 0.9981], ["Ga", 0.6689, 0.8341, 0.9995], ["Ga", 0.5003, 0.0012, 0.9992], ["Ga", 0.6752, 0.3409, 0.9981], ["Ga", 0.8273, 0.6781, 0.0035], ["Ga", 0.8458, 0.1712, 0.0029], ["N", 0.1665, 0.6726, 0.0137], ["N", 0.3322, 0.0076, 0.0091], ["N", 0.1668, 0.1669, 0.012], ["N", 0.3286, 0.4939, 0.0113], ["N", 0.5009, 0.8342, 0.013], ["N", 0.4991, 0.3308, 0.0091], ["N", 0.654, 0.6623, 0.0157], ["N", 0.8352, 0.999, 0.0135], ["N", 0.6724, 0.1703, 0.0116], ["N", 0.8354, 0.5103, 0.0131], ["N", 0.0021, 0.8315, 0.0148], ["N", 0.998, 0.3421, 0.0177], ["Ga", 0.1664, 0.6679, 0.0539], ["Ga", 0.3322, 0.0016, 0.0519], ["Ga", 0.1679, 0.1658, 0.0533], ["Ga", 0.3336, 0.4996, 0.0535], ["Ga", 0.5005, 0.8337, 0.0538], ["Ga", 0.4988, 0.332, 0.0521], ["Ga", 0.6645, 0.666, 0.0552], ["Ga", 0.8336, 0.999, 0.0543], ["Ga", 0.6674, 0.1675, 0.0535], ["Ga", 0.834, 0.5013, 0.054], ["Ga", 0.0016, 0.8332, 0.0547], ["Ga", 0.9999, 0.3349, 0.0566], ["N", 0.0, 0.5, 0.0676], ["N", 0.1667, 0.8333, 0.0676], ["N", 0.0, 0.0, 0.0676], ["N", 0.1667, 0.3333, 0.0676], ["N", 0.3333, 0.6667, 0.0676], ["N", 0.3333, 0.1667, 0.0676], ["N", 0.5, 0.5, 0.0676], ["N", 0.6667, 0.8333, 0.0676], ["N", 0.5, 0.0, 0.0676], ["N", 0.6667, 0.3333, 0.0676], ["N", 0.8333, 0.6667, 0.0676], ["N", 0.8333, 0.1667, 0.0676], ["Ga", 0.0, 0.5, 0.1084], ["Ga", 0.1667, 0.8333, 0.1084], ["Ga", 0.0, 0.0, 0.1084], ["Ga", 0.1667, 0.3333, 0.1084], ["Ga", 0.3333, 0.6667, 0.1084], ["Ga", 0.3333, 0.1667, 0.1084], ["Ga", 0.5, 0.5, 0.1084], ["Ga", 0.6667, 0.8333, 0.1084], ["Ga", 0.5, 0.0, 0.1084], ["Ga", 0.6667, 0.3333, 0.1084], ["Ga", 0.8333, 0.6667, 0.1084], ["Ga", 0.8333, 0.1667, 0.1084], ["N", 0.1667, 0.6667, 0.1218], ["N", 0.3333, 1.0, 0.1218], ["N", 0.1667, 0.1667, 0.1218], ["N", 0.3333, 0.5, 0.1218], ["N", 0.5, 0.8333, 0.1218], ["N", 0.5, 0.3333, 0.1218], ["N", 0.6667, 0.6667, 0.1218], ["N", 0.8333, 1.0, 0.1218], ["N", 0.6667, 0.1667, 0.1218], ["N", 0.8333, 0.5, 0.1218], ["N", 0.0, 0.8333, 0.1218], ["N", 1.0, 0.3333, 0.1218], ["Ga", 0.1667, 0.6667, 0.1626], ["Ga", 0.3333, 1.0, 0.1626], ["Ga", 0.1667, 0.1667, 0.1626], ["Ga", 0.3333, 0.5, 0.1626], ["Ga", 0.5, 0.8333, 0.1626], ["Ga", 0.5, 0.3333, 0.1626], ["Ga", 0.6667, 0.6667, 0.1626], ["Ga", 0.8333, 1.0, 0.1626], ["Ga", 0.6667, 0.1667, 0.1626], ["Ga", 0.8333, 0.5, 0.1626], ["Ga", 0.0, 0.8333, 0.1626], ["Ga", 1.0, 0.3333, 0.1626], ["N", 0.0, 0.5, 0.176], ["N", 0.1667, 0.8333, 0.176], ["N", 0.0, 0.0, 0.176], ["N", 0.1667, 0.3333, 0.176], ["N", 0.3333, 0.6667, 0.176], ["N", 0.3333, 0.1667, 0.176], ["N", 0.5, 0.5, 0.176], ["N", 0.6667, 0.8333, 0.176], ["N", 0.5, 0.0, 0.176], ["N", 0.6667, 0.3333, 0.176], ["N", 0.8333, 0.6667, 0.176], ["N", 0.8333, 0.1667, 0.176], ["Ga", 0.0, 0.5, 0.2168], ["Ga", 0.1667, 0.8333, 0.2168], ["Ga", 0.0, 0.0, 0.2168], ["Ga", 0.1667, 0.3333, 0.2168], ["Ga", 0.3333, 0.6667, 0.2168], ["Ga", 0.3333, 0.1667, 0.2168], ["Ga", 0.5, 0.5, 0.2168], ["Ga", 0.6667, 0.8333, 0.2168], ["Ga", 0.5, 0.0, 0.2168], ["Ga", 0.6667, 0.3333, 0.2168], ["Ga", 0.8333, 0.6667, 0.2168], ["Ga", 0.8333, 0.1667, 0.2168], ["N", 0.1667, 0.6667, 0.2302], ["N", 0.3333, 1.0, 0.2302], ["N", 0.1667, 0.1667, 0.2302], ["N", 0.3333, 0.5, 0.2302], ["N", 0.5, 0.8333, 0.2302], ["N", 0.5, 0.3333, 0.2302], ["N", 0.6667, 0.6667, 0.2302], ["N", 0.8333, 1.0, 0.2302], ["N", 0.6667, 0.1667, 0.2302], ["N", 0.8333, 0.5, 0.2302], ["N", 0.0, 0.8333, 0.2302], ["N", 1.0, 0.3333, 0.2302], ["H", 0.3333, 1.0, 0.2514], ["H", 0.1667, 0.1667, 0.2514], ["H", 0.3333, 0.5, 0.2514], ["H", 0.5, 0.8333, 0.2514], ["H", 0.6667, 0.6667, 0.2514], ["H", 0.6667, 0.1667, 0.2514], ["H", 0.8333, 0.5, 0.2514], ["H", 0.0, 0.8333, 0.2514], ["H", 1.0, 0.3333, 0.2514], ["Si", 0.4159, 0.487, 0.8113], ["O", 0.7, 0.7692, 0.6753], ["Si", 0.6267, 0.7879, 0.8756], ["N", 0.444, 0.4424, 0.8443], ["O", 0.9928, 0.9325, 0.6722], ["N", 0.5531, 0.8409, 0.7076], ["Si", 0.4608, 0.9199, 0.6982], ["Si", 0.0047, 0.3261, 0.9501], ["O", 0.4857, 0.3218, 0.6694], ["O", 0.7453, 0.3953, 0.9628], ["O", 0.8351, 0.4613, 0.9086], ["N", 0.1792, 0.3889, 0.7007], ["O", 0.22, 0.9901, 0.7579], ["O", 0.6256, 0.7394, 0.9078], ["O", 0.5335, 0.0162, 0.8496], ["Nb", 0.2745, 0.6709, 0.8831], ["N", 0.7541, 0.5042, 0.8494], ["O", 0.9185, 0.4034, 0.8319], ["Si", 0.9643, 0.4978, 0.6542], ["O", 0.2631, 0.7284, 0.8032], ["O", 0.4562, 0.6478, 0.8062], ["Si", 0.7161, 0.9071, 0.6926], ["N", 0.1175, 0.134, 0.7852], ["O", 0.0006, 0.6544, 0.8164], ["O", 0.5054, 0.9972, 0.9613], ["N", 0.5925, 0.4356, 0.8907], ["N", 0.2036, 0.2145, 0.6635], ["Nb", 0.5842, 0.6449, 0.6424], ["Si", 0.5127, 0.7192, 0.7351], ["Si", 0.7635, 0.341, 0.9331], ["O", 0.8724, 0.7519, 0.9267], ["Nb", 0.4512, 0.2629, 0.9125], ["O", 0.4209, 0.7426, 0.7588], ["N", 0.5161, 0.4693, 0.6224], ["Si", 0.2309, 0.7049, 0.9425], ["Si", 0.8189, 0.8122, 0.7353], ["O", 0.5275, 0.03, 0.6261], ["N", 0.3114, 0.0702, 0.6936], ["Si", 0.6063, 0.5188, 0.8595], ["O", 0.2929, 0.3057, 0.898], ["O", 0.3382, 0.2882, 0.7178], ["O", 0.1782, 0.963, 0.6409], ["O", 0.4242, 0.9633, 0.728], ["Nb", 0.0808, 0.9612, 0.7866], ["Si", 0.2858, 0.4051, 0.7259], ["O", 0.5769, 0.7704, 0.6191], ["N", 0.2396, 0.3804, 0.8139], ["O", 0.7588, 0.942, 0.8684], ["O", 0.6178, 0.9962, 0.9113], ["O", 0.113, 0.5169, 0.6617], ["O", 0.3771, 0.8084, 0.9222], ["O", 0.9271, 0.8551, 0.761], ["O", 0.0075, 0.0488, 0.6236], ["O", 0.4127, 0.5638, 0.664], ["Nb", 0.3447, 0.9579, 0.648], ["O", 0.757, 0.1351, 0.8175], ["O", 0.5314, 0.2478, 0.7475], ["O", 0.1501, 0.6111, 0.9154], ["O", 0.1778, 0.3842, 0.6229], ["Si", 0.1006, 0.054, 0.6497], ["N", 0.3251, 0.2281, 0.9479], ["O", 0.8575, 0.2645, 0.9337], ["Nb", 0.8766, 0.7404, 0.6717], ["O", 0.1765, 0.8998, 0.9059], ["Si", 0.415, 0.7574, 0.7923], ["Si", 0.165, 0.7594, 0.8245], ["O", 0.2757, 0.8245, 0.6194], ["O", 0.8381, 0.7138, 0.7122], ["O", 0.9935, 0.8873, 0.8709], ["Si", 0.5309, 0.9072, 0.9386], ["O", 0.5341, 0.1598, 0.8055], ["O", 0.8096, 0.1642, 0.6214], ["O", 0.953, 0.6221, 0.6706], ["O", 0.9819, 0.2069, 0.9734], ["N", 0.1822, 0.9237, 0.8229], ["N", 0.1678, 0.1321, 0.856], ["O", 0.0958, 0.9725, 0.9678], ["N", 0.7903, 0.6872, 0.634], ["N", 0.7605, 0.4412, 0.7922], ["O", 0.6598, 0.7414, 0.7474], ["O", 0.5385, 0.0592, 0.6772], ["O", 0.5686, 0.5523, 0.96], ["Nb", 0.2375, 0.3343, 0.8542], ["O", 0.0381, 0.4704, 0.965], ["Nb", 0.1925, 0.9734, 0.8639], ["O", 0.2206, 0.3781, 0.7573], ["O", 0.6587, 0.6841, 0.8575], ["Nb", 0.0569, 0.9051, 0.9309], ["Nb", 0.693, 0.7146, 0.9421], ["O", 0.617, 0.8408, 0.9558], ["Si", 0.8579, 0.5052, 0.8217], ["N", 0.5961, 0.2289, 0.9218], ["Nb", 0.5805, 0.3237, 0.7841], ["Si", 0.1397, 0.2969, 0.7852], ["Si", 0.7362, 0.4194, 0.8808], ["Nb", 0.5619, 0.0954, 0.8859], ["O", 0.8372, 0.3412, 0.6649], ["O", 0.1376, 0.3399, 0.9331], ["O", 0.9907, 0.2892, 0.7908], ["O", 0.4868, 0.429, 0.7894], ["Si", 0.2004, 0.237, 0.9269], ["O", 0.8321, 0.9447, 0.7169], ["O", 0.2193, 0.4893, 0.8707], ["O", 0.4272, 0.5575, 0.7262], ["N", 0.2058, 0.7543, 0.8591], ["O", 0.3146, 0.6589, 0.9633], ["O", 0.9561, 0.5206, 0.6215], ["Si", 0.3299, 0.2275, 0.6849], ["Nb", 0.3611, 0.0915, 0.7317], ["Si", 0.5886, 0.0575, 0.8178], ["O", 0.0687, 0.0787, 0.9195], ["O", 0.5312, 0.9159, 0.8001], ["Si", 0.5095, 0.3232, 0.6356], ["O", 0.4698, 0.7592, 0.871], ["N", 0.3918, 0.1101, 0.8848], ["Si", 0.9142, 0.264, 0.821], ["O", 0.7579, 0.0383, 0.6721], ["O", 0.9209, 0.9338, 0.8185], ["O", 0.1556, 0.7839, 0.9574], ["O", 0.7116, 0.2632, 0.8722], ["O", 0.3846, 0.176, 0.6227], ["Nb", 0.7104, 0.1601, 0.6513], ["O", 0.6498, 0.3154, 0.6265], ["Nb", 0.2185, 0.4233, 0.6632], ["O", 0.327, 0.8312, 0.6771], ["O", 0.9951, 0.2166, 0.8441], ["O", 0.8079, 0.8032, 0.9744], ["Nb", 0.9424, 0.0087, 0.8516]]}, "definitions": "The barrier for holes is the channel's valence edge less the insulator's, and that for electrons is the insulator's conduction edge less the channel's. By our own rule, the glass's valence edge passes over one filled level for every 20 anions, which in oxides usually puts it 0.2 to 0.7 eV under the highest, and with nitrogen can put it further. Its conduction edge passes over up to as many empty levels that are spread over fewer than ten atoms.", "run_times": ["r²SCAN and HSE06 on the channel's crystal (4 atoms): 11 s on 16 vCPUs (Intel Xeon).", "melt, quench and vibrations of the glass with PET-MAD, 6 runs (111 atoms): 1,052 to 2,644 s each on 4 vCPUs (AMD EPYC, Intel Xeon).", "r²SCAN relaxation of the glass in the DFT code, 6 runs (111 atoms): 188 to 698 s each on 16 vCPUs (AMD EPYC).", "levels of the glass in the DFT code, once with HSE06 and twice with dielectric-dependent PBE0, 6 runs (111 atoms): 223 to 380 s each on 16 vCPUs (AMD EPYC).", "melt and quench of the insulator on the channel with PET-MAD, 10 runs (296 atoms): 848 to 4,477 s each on 16 vCPUs (AMD EPYC, Intel Xeon).", "r²SCAN relaxation of the stack in the DFT code, 10 runs (386 atoms): 405 to 995 s each on 16 vCPUs (AMD EPYC, Intel Xeon)."]}